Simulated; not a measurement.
{"formula": "C4H8N2O3", "space_group": "P2_1", "property": "band gap under pressure", "method": {"name": "r²SCAN+rVV10, from cells of slightly less and more volume with the shape and atoms relaxed, at 0 K", "program": "dft", "known_error": "In our tests of r²SCAN on nine mostly stiff crystals without moments, the gap's dE/d ln V was on average 1.0 eV from the measured one and its dE/dP 7 meV per GPa, though a soft crystal's error per GPa can be many times that."}, "notes": ["Its molecules, chains or layers are only weakly bound to one another, so the modulus, and any slope per GPa, is rough.", "The remaining notes are on the crystal's structure and ground state.", "In a crystal of molecules, the gap in r²SCAN+rVV10 was typically 35 to 45% narrower than by G₀W₀ in our tests."], "caution": "Some of these results are doubtful; see the notes after them.", "structure": {"cell": {"a": 5.038, "b": 6.543, "c": 8.015, "beta": 92.13}, "sites": [["C", "2a", 0.065, 0, 0.4807], ["C", "2a", 0.1741, 0.0417, 0.3079], ["C", "2a", 0.2577, 0.8409, 0.2268], ["C", "2a", 0.3246, 0.8736, 0.0464], ["H", "2a", 0.0178, 0.1145, 0.2312], ["H", "2a", 0.0689, 0.4051, 0.0192], ["H", "2a", 0.0903, 0.7353, 0.2332], ["H", "2a", 0.1518, 0.9458, 0.818], ["H", "2a", 0.3455, 0.311, 0.394], ["H", "2a", 0.429, 0.7746, 0.2943], ["H", "2a", 0.4328, 0.6164, 0.6223], ["H", "2a", 0.4441, 0.2442, 0.2057], ["O", "2a", 0.1834, 0.4753, 0.5174], ["O", "2a", 0.2264, 0.9886, 0.602], ["O", "2a", 0.4418, 0.3697, -0.0005], ["N", "2a", 0.1199, 0.9104, 0.9408], ["N", "2a", 0.4006, 0.186, 0.3216]], "relaxed_in": "r²SCAN+rVV10", "starting_structure": "a measured one from the Crystallography Open Database"}, "values": {"gap_slope_with_pressure_meV_per_GPa": 4.5, "gap_slope_with_log_volume_eV": -0.1, "least_direct_gap_slope_with_log_volume_eV": 0.04, "hydrostatic_bulk_modulus_GPa": 23.1}, "ground_state": {"method": "r²SCAN+rVV10", "program": "dft", "energy_above_hull_meV_per_atom": 95, "band_gap_eV": 4.71, "magnetic_order": "none"}, "notes_on_the_results": {"notes": ["With 2% less and more volume (steps of 0.02 in ln V), and the shape and atoms relaxed, the pressure changes by +0.49 and −0.44 GPa, which is a bulk modulus of 23.1 GPa. Each 1% of volume changes a by 0.23%, b by 0.58% and c by 0.17%, and the angles too.", "The r²SCAN+rVV10 gap changes by +3 meV when squeezed and by −2 meV when stretched, so dE/d ln V is −0.10 eV and dE/dP is 4.5 meV per GPa.", "The least direct gap changes by 0 meV when squeezed and by +2 meV when stretched, so its dE/d ln V is 0.04 eV and its dE/dP is −1.8 meV per GPa. The two sides differ, so that slope is rough.", "A slope of under 1 eV in the volume is within the method's error, so even its sign is unsure."]}, "run_times": {"this_property": ["r²SCAN+rVV10 relaxation in a fixed cell, 9 runs (34 atoms, 144 k-points): from 17 s (1 step) to 62 s (9 steps) on 16 vCPUs, summing to 6.2 min.", "r²SCAN+rVV10 single point with band energies, 3 runs (34 atoms, 40 k-points): from 16 s (bands at 47 k-points) to 24 s (bands at 56 k-points) on 16 vCPUs, summing to 58 s.", "Together these used 1.9 vCPU-hours."]}}